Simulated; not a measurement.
{"subject": "A step of wet etching: the Si–O bond of SiF₃–OPO(OH)₂, attacked in water by F⁻, with 3 further water molecules", "context": "The cluster is a free molecule that stands for one site of phosphosilicate glass, with no lattice to hold it. The etchant is met in ammonium fluoride and buffered HF. Clusters and etchants are crossed systematically, so this needn't be a workable etch, and one step's rate isn't a film's etch rate.", "cluster_smiles": "O=P(O)(O)[O:2][Si:1](F)(F)F", "etchant_smiles": "[F-:3]", "numbered_atoms": "1 is the centre, 2 leaves it, and 3 or an atom like it attacks. Protons on N, O, S and halogens are free to move, so the names are of the starting forms.", "total_charge": -1, "method": {"search": "A learned potential (OrbMol-v2), with a correction for the solvent that we fitted to DFT, searched at random for the complexes, intermediates and saddles, with protons passing directly or by way of the other molecules. It kept only paths on which the named etchant breaks the named bond, though a water may bind the centre too, and which leave the cluster's other bonds whole. So an attack by another of the molecules, on another bond or on a capping group may be faster. Most of that search ran on a quicker network that we taught to copy the potential, which then refined the lowest. All structures are closed shells, so no path by way of radicals, or of the solid's own electrons and holes, was searched.", "structures_and_vibrations": "B3LYP-D4 in PySCF, in a C-PCM continuum of water with SMD's radii (but at least 2 Å for metals), then converged the lowest candidates, followed each saddle downhill to both its ends by relaxations in short steps, and gave the vibrations, by differences of its forces. Its basis is def2-SVP on H to F, and def2-TZVP on heavier atoms without the main groups' f functions, with diffuse functions on N, chalcogens and halogens. Every structure, vibration and energy here is from DFT or beyond. ", "energies": "Final energies are single points by PySCF, in the def2-TZVPD basis with density fitting, in SMD's continuum of water at 25 °C, with SMD18's radii for Br and I and at least 2 Å for each metal. Elements past Kr have def2's scalar-relativistic core potentials, and there is no other relativity, no spin–orbit coupling and no counterpoise correction. The second continuum is C-PCM, with 1.2 times the van der Waals radii (1.32 Å for H, and at least 2.4 Å for metals) and no surface tensions. The values in a vacuum are on the same structures. There most ions with two or more negative charges don't bind their last electrons, which only the basis holds in. CCSD(T) is a composite estimate of its basis limit in a vacuum, with ωB97M-V's solvation energy added: Hartree–Fock in quadruple zeta, MP2's correlation extrapolated from triple and quadruple zeta (both by PySCF), and Psi4's DLPNO-CCSD(T) less its local MP2 in triple zeta, with its normal cut-offs, but for a tight one on pairs and looser ones on triples. The bases are jun-cc-pV(n+d)Z for H, B to F and Al to Cl, cc-pwCVnZ for the d block, and aug-cc-pwCVnZ less its highest diffuse shell for the heavier p block, with core potentials from Cu on. The d block's outer cores and the heavier p block's d shells are correlated, and other cores are frozen. On 14 small reactions of ours, the local approximation was 0.014 eV (0.6% of their mean size) from canonical CCSD(T) on average, and at most 0.04 eV (3%), and bound every complex a little too weakly.", "charges_and_bond_orders": "Charges, Wiberg's bond orders (both in intrinsic atomic orbitals) and frontier levels are ωB97M-V's in SMD. Atoms are numbered by their lines in that point's own structure, and angles are in degrees.", "free_energies": "A free energy adds to each method's energy the zero-point and thermal terms of a rigid rotor and harmonic oscillator, with Grimme's free-rotor entropy for soft modes, at 1 mol/L. Each state is the lowest arrangement that was found for it, with no symmetry number or entropy of conformers, so values are for one bond. Changes of conformer and of hydrogen bonds, the moves of protons away from an intermediate's centre or within the reactants' and products' complexes, and a metal's uptake of water are all taken to be fast.", "barriers_and_rates": "The barrier is the largest rise in free energy along the path, from the separate reactants, their complex, or any intermediate that is reached before that rise's top. B3LYP-D4, with estimated thermal terms, judges which minima off the path are so reached. But where such a minimum seemed deep enough to raise the barrier, and its way in lay within about 30 kJ/mol of that top, ωB97M-V at 25 °C settles it for all methods. Every method's barrier is along the path that is lowest by ωB97M-V, which needn't be its own lowest. Rates are Eyring's, with no tunnelling or recrossing. The continuum is that of pure water at 25 °C at every temperature, which is a rough stand-in for a hot or concentrated bath, and its own entropy is counted in the energy. Bringing molecules together costs a gas's entropy here, so a barrier from the separate reactants probably grows too fast with temperature, by roughly 15 kJ/mol in 100 K, and these rates give no reliable activation energy."}, "known_errors": "These calculations missed their check against measurements, in every method. On 31 measured rates of molecules in water, ωB97M-V's barriers are 13 kJ/mol (17%) off on average, which is over a hundredfold in rate. It orders 49 of 53 clearly different pairs of molecules' rates rightly, but its differences are about as far off as the measured ones are large. Against 19 etch rates of Si, Ge and their compounds, each taken as one site's barrier, it's 27 kJ/mol (30%) off, and orders only 16 of 21 clear pairs rightly, so it doesn't predict selectivities. Its 22 activation energies are 30 kJ/mol (51%) too low on average. No molecule tested an oxidation, fluoride's attack on Si, or any bond of Si or Ge but Si–O, and nothing tested HfO₂, ZrO₂, a low-k film or any III–V compound but AlN. For Si–O bonds, ωB97M-V's barriers are 13 kJ/mol (19%) too high on average for four methylsiloxanes with H₃O⁺ and OH⁻, but 30 (30%) too low against six etch rates of silica. In our own tests, three new searches in place of the one, with an earlier and less thorough way of following them up, moved 102 barriers by 4 kJ/mol (6%) on average, 13 of them by over 10, and by at most 26. Converging and vibrating the structures again in a triple-zeta basis on every atom moved 21 smaller cases' barriers by 1.2 kJ/mol (1.4%) on average, and by at most 4. The forces leave out the grid's response. Adding it, on a finer grid, moved 34 structures' free energies by 0.3 kJ/mol on average (0.4% of a typical barrier), and by at most 3.", "separate_reactants": {"about": "The zero of every level is the cluster alone at 1 mol/L, and the etchant together with its waters at 1 mol/L, each in the continuum.", "cluster": {"centre": "Si6", "centre's_charge": 2.18, "centre's_neighbours": [{"atoms": "Si6–O5", "group": "O(P), which leaves", "length_ang": 1.604, "bond_order": 0.73, "charge": -0.98, "hydrogen_bonds_accepted": 0}, {"atoms": "Si6–F7", "group": "F", "length_ang": 1.577, "bond_order": 0.68, "charge": -0.56, "hydrogen_bonds_accepted": 0, "angle_from_the_leaving_atom": 111}, {"atoms": "Si6–F8", "group": "F", "length_ang": 1.576, "bond_order": 0.68, "charge": -0.56, "hydrogen_bonds_accepted": 0, "angle_from_the_leaving_atom": 109}, {"atoms": "Si6–F9", "group": "F", "length_ang": 1.578, "bond_order": 0.68, "charge": -0.56, "hydrogen_bonds_accepted": 0, "angle_from_the_leaving_atom": 112}], "highest_filled_eV": -11.696, "lowest_empty_eV": 0.515, "imaginary_modes_counted_as_real_per_cm": ["30i"]}, "etchant_with_its_waters": {"molecules": "F⁻ + 3 H₂O", "highest_filled_eV": -11.043, "imaginary_modes_counted_as_real_per_cm": ["44i"]}}, "mechanism": "associative: the centre takes a new group, and the bond breaks afterwards", "lowest_path_found": [{"point": "the reactants' complex", "molecules": "SiHPO₄F₃⁻ + HF + 3 H₂O", "free_energy_at_25_C_kJ_per_mol": {"ωB97M-V": -27.8, "PBE0-D3(BJ)": -33.5, "r²SCAN-D4": -36.1, "LC-ωPBE-D3(BJ)": -25.0, "ωB97M-V in C-PCM": -38.6}, "energy_without_thermal_terms_by_ωB97M-V_kJ_per_mol": -96.9, "centre": "Si6", "centre's_charge": 2.14, "centre's_neighbours": [{"atoms": "Si6–O5", "group": "O(P), which leaves", "length_ang": 1.587, "bond_order": 0.78, "charge": -0.99, "hydrogen_bonds_accepted": 0}, {"atoms": "Si6–F7", "group": "F", "length_ang": 1.582, "bond_order": 0.66, "charge": -0.56, "hydrogen_bonds_accepted": 0, "angle_from_the_leaving_atom": 114}, {"atoms": "Si6–F8", "group": "F", "length_ang": 1.581, "bond_order": 0.67, "charge": -0.56, "hydrogen_bonds_accepted": 0, "angle_from_the_leaving_atom": 111}, {"atoms": "Si6–F9", "group": "F", "length_ang": 1.588, "bond_order": 0.66, "charge": -0.57, "hydrogen_bonds_accepted": 0, "angle_from_the_leaving_atom": 111}]}, {"point": "held point 1", "what": "No lower saddle was found for this part, in which Si6–O13 forms. In its place this is the structure relaxed with Si6–O13 held apart, from which DFT falls to the bonded side when it's let go.", "force_left_on_that_bond_eV_per_ang": 0.04, "free_energy_at_25_C_kJ_per_mol": {"ωB97M-V": -23.8, "PBE0-D3(BJ)": -27.8, "r²SCAN-D4": -31.7, "LC-ωPBE-D3(BJ)": -21.0, "ωB97M-V in C-PCM": -28.5}, "energy_without_thermal_terms_by_ωB97M-V_kJ_per_mol": -92.8, "centre": "Si6", "centre's_charge": 2.14, "centre's_neighbours": [{"atoms": "Si6–O5", "group": "O(P), which leaves", "length_ang": 1.587, "bond_order": 0.78, "charge": -0.99, "hydrogen_bonds_accepted": 0}, {"atoms": "Si6–F7", "group": "F", "length_ang": 1.581, "bond_order": 0.67, "charge": -0.56, "hydrogen_bonds_accepted": 0, "angle_from_the_leaving_atom": 111}, {"atoms": "Si6–F8", "group": "F", "length_ang": 1.586, "bond_order": 0.66, "charge": -0.57, "hydrogen_bonds_accepted": 0, "angle_from_the_leaving_atom": 111}, {"atoms": "Si6–F9", "group": "F", "length_ang": 1.581, "bond_order": 0.67, "charge": -0.56, "hydrogen_bonds_accepted": 0, "angle_from_the_leaving_atom": 114}, {"atoms": "Si6–O13", "group": "OH₂", "length_ang": 3.369, "bond_order": 0, "charge": -0.84, "hydrogen_bonds_accepted": 0, "angle_from_the_leaving_atom": 76}]}, {"point": "intermediate 1", "what": "an adduct", "molecules": "SiH₄PO₅F₃ + F⁻ + 2 H₂O", "free_energy_at_25_C_kJ_per_mol": {"ωB97M-V": -46.8, "PBE0-D3(BJ)": -51.5, "r²SCAN-D4": -59.9, "LC-ωPBE-D3(BJ)": -47.9, "ωB97M-V in C-PCM": -51.6}, "energy_without_thermal_terms_by_ωB97M-V_kJ_per_mol": -128.7, "centre": "Si6", "centre's_charge": 2.05, "centre's_neighbours": [{"atoms": "Si6–O5", "group": "O(P), which leaves", "length_ang": 1.66, "bond_order": 0.65, "charge": -0.99, "hydrogen_bonds_accepted": 0}, {"atoms": "Si6–F7", "group": "F", "length_ang": 1.623, "bond_order": 0.61, "charge": -0.59, "hydrogen_bonds_accepted": 0, "angle_from_the_leaving_atom": 117}, {"atoms": "Si6–F8", "group": "F", "length_ang": 1.622, "bond_order": 0.61, "charge": -0.59, "hydrogen_bonds_accepted": 0, "angle_from_the_leaving_atom": 119}, {"atoms": "Si6–F9", "group": "F", "length_ang": 1.663, "bond_order": 0.56, "charge": -0.62, "hydrogen_bonds_accepted": 0, "angle_from_the_leaving_atom": 95}, {"atoms": "Si6–O11", "group": "OH₂", "length_ang": 1.83, "bond_order": 0.46, "charge": -0.74, "hydrogen_bonds_accepted": 0, "angle_from_the_leaving_atom": 90}]}, {"point": "saddle 1", "what": "Between the two ends of its descents, H21 moves from O13 to O4.", "unstable_mode_per_cm": "563i", "that_mode_mostly_changes": ["O13–H21", "O4–H21"], "free_energy_at_25_C_kJ_per_mol": {"ωB97M-V": -30.9, "PBE0-D3(BJ)": -39.7, "r²SCAN-D4": -44.2, "LC-ωPBE-D3(BJ)": -34.8, "ωB97M-V in C-PCM": -40.6}, "energy_without_thermal_terms_by_ωB97M-V_kJ_per_mol": -100.7, "centre": "Si6", "centre's_charge": 2.03, "centre's_neighbours": [{"atoms": "Si6–O5", "group": "O(P), which leaves", "length_ang": 1.69, "bond_order": 0.62, "charge": -0.98, "hydrogen_bonds_accepted": 0}, {"atoms": "Si6–F7", "group": "F", "length_ang": 1.638, "bond_order": 0.6, "charge": -0.6, "hydrogen_bonds_accepted": 0, "angle_from_the_leaving_atom": 123}, {"atoms": "Si6–F8", "group": "F", "length_ang": 1.632, "bond_order": 0.6, "charge": -0.6, "hydrogen_bonds_accepted": 0, "angle_from_the_leaving_atom": 116}, {"atoms": "Si6–F9", "group": "F", "length_ang": 1.679, "bond_order": 0.54, "charge": -0.64, "hydrogen_bonds_accepted": 0, "angle_from_the_leaving_atom": 89}, {"atoms": "Si6–O13", "group": "OH", "length_ang": 1.761, "bond_order": 0.55, "charge": -0.84, "hydrogen_bonds_accepted": 1, "angle_from_the_leaving_atom": 92}], "other_changing_bonds": [{"atoms": "O4–H21", "length_ang": 1.144, "bond_order": 0.48}, {"atoms": "O13–H21", "length_ang": 1.282, "bond_order": 0.35}]}, {"point": "intermediate 2", "what": "an adduct", "molecules": "SiH₃PO₅F₃⁻ + HF + 2 H₂O", "free_energy_at_25_C_kJ_per_mol": {"ωB97M-V": -54.4, "PBE0-D3(BJ)": -58.7, "r²SCAN-D4": -65.1, "LC-ωPBE-D3(BJ)": -54.6, "ωB97M-V in C-PCM": -58.1}, "energy_without_thermal_terms_by_ωB97M-V_kJ_per_mol": -137.5, "centre": "Si6", "centre's_charge": 2.02, "centre's_neighbours": [{"atoms": "Si6–O5", "group": "O(P), which leaves", "length_ang": 1.679, "bond_order": 0.61, "charge": -0.98, "hydrogen_bonds_accepted": 0}, {"atoms": "Si6–F7", "group": "F", "length_ang": 1.633, "bond_order": 0.61, "charge": -0.6, "hydrogen_bonds_accepted": 0, "angle_from_the_leaving_atom": 116}, {"atoms": "Si6–F8", "group": "F", "length_ang": 1.71, "bond_order": 0.49, "charge": -0.62, "hydrogen_bonds_accepted": 1, "angle_from_the_leaving_atom": 89}, {"atoms": "Si6–F9", "group": "F", "length_ang": 1.69, "bond_order": 0.53, "charge": -0.64, "hydrogen_bonds_accepted": 0, "angle_from_the_leaving_atom": 92}, {"atoms": "Si6–O13", "group": "OH", "length_ang": 1.672, "bond_order": 0.69, "charge": -0.88, "hydrogen_bonds_accepted": 1, "angle_from_the_leaving_atom": 121}]}, {"point": "saddle 2", "what": "Between the two ends of its descents, Si6–F10 forms and H20 moves from F10 to O1.", "unstable_mode_per_cm": "148i", "that_mode_mostly_changes": ["Si6–F10", "O1–H20"], "free_energy_at_25_C_kJ_per_mol": {"ωB97M-V": -41.6, "PBE0-D3(BJ)": -39.2, "r²SCAN-D4": -51.5, "LC-ωPBE-D3(BJ)": -37.7, "ωB97M-V in C-PCM": -53.1}, "energy_without_thermal_terms_by_ωB97M-V_kJ_per_mol": -122.4, "centre": "Si6", "centre's_charge": 1.98, "centre's_neighbours": [{"atoms": "Si6–O5", "group": "O(P), which leaves", "length_ang": 1.761, "bond_order": 0.52, "charge": -0.98, "hydrogen_bonds_accepted": 0}, {"atoms": "Si6–F7", "group": "F", "length_ang": 1.686, "bond_order": 0.53, "charge": -0.6, "hydrogen_bonds_accepted": 1, "angle_from_the_leaving_atom": 88}, {"atoms": "Si6–F8", "group": "F", "length_ang": 1.67, "bond_order": 0.55, "charge": -0.63, "hydrogen_bonds_accepted": 0, "angle_from_the_leaving_atom": 168}, {"atoms": "Si6–F9", "group": "F", "length_ang": 1.644, "bond_order": 0.56, "charge": -0.62, "hydrogen_bonds_accepted": 0, "angle_from_the_leaving_atom": 94}, {"atoms": "Si6–F10", "group": "FH", "length_ang": 2.295, "bond_order": 0.17, "charge": -0.55, "hydrogen_bonds_accepted": 0, "angle_from_the_leaving_atom": 86}, {"atoms": "Si6–O12", "group": "OH", "length_ang": 1.703, "bond_order": 0.64, "charge": -0.89, "hydrogen_bonds_accepted": 1, "angle_from_the_leaving_atom": 88}], "other_changing_bonds": [{"atoms": "O1–H20", "length_ang": 1.287, "bond_order": 0.34}, {"atoms": "F10–H20", "length_ang": 1.075, "bond_order": 0.47}]}, {"point": "intermediate 3", "what": "an adduct", "molecules": "SiH₄PO₅F₄⁻ + 2 H₂O", "free_energy_at_25_C_kJ_per_mol": {"ωB97M-V": -72.1, "PBE0-D3(BJ)": -66.5, "r²SCAN-D4": -79.6, "LC-ωPBE-D3(BJ)": -68.0, "ωB97M-V in C-PCM": -83.2}, "energy_without_thermal_terms_by_ωB97M-V_kJ_per_mol": -156.4, "centre": "Si6", "centre's_charge": 1.96, "centre's_neighbours": [{"atoms": "Si6–O5", "group": "O(P), which leaves", "length_ang": 1.833, "bond_order": 0.44, "charge": -0.96, "hydrogen_bonds_accepted": 0}, {"atoms": "Si6–F7", "group": "F", "length_ang": 1.688, "bond_order": 0.51, "charge": -0.65, "hydrogen_bonds_accepted": 0, "angle_from_the_leaving_atom": 88}, {"atoms": "Si6–F8", "group": "F", "length_ang": 1.755, "bond_order": 0.45, "charge": -0.61, "hydrogen_bonds_accepted": 1, "angle_from_the_leaving_atom": 90}, {"atoms": "Si6–F9", "group": "F", "length_ang": 1.686, "bond_order": 0.53, "charge": -0.64, "hydrogen_bonds_accepted": 0, "angle_from_the_leaving_atom": 179}, {"atoms": "Si6–F10", "group": "F", "length_ang": 1.726, "bond_order": 0.49, "charge": -0.62, "hydrogen_bonds_accepted": 1, "angle_from_the_leaving_atom": 88}, {"atoms": "Si6–O13", "group": "OH", "length_ang": 1.744, "bond_order": 0.58, "charge": -0.9, "hydrogen_bonds_accepted": 1, "angle_from_the_leaving_atom": 87}]}, {"point": "saddle 3", "what": "Between the two ends of its descents, Si6–O5 breaks, H14 moves from O12 to O11 and H17 moves from O11 to O5.", "unstable_mode_per_cm": "522i", "that_mode_mostly_changes": ["O11–H17", "O5–H17"], "free_energy_at_25_C_kJ_per_mol": {"ωB97M-V": -56.5, "PBE0-D3(BJ)": -54.1, "r²SCAN-D4": -67.9, "LC-ωPBE-D3(BJ)": -52.0, "ωB97M-V in C-PCM": -61.5}, "energy_without_thermal_terms_by_ωB97M-V_kJ_per_mol": -135.1, "centre": "Si6", "centre's_charge": 2.0, "centre's_neighbours": [{"atoms": "Si6–O5", "group": "OH(P), which leaves", "length_ang": 2.31, "bond_order": 0.19, "charge": -0.9, "hydrogen_bonds_accepted": 0}, {"atoms": "Si6–F7", "group": "F", "length_ang": 1.674, "bond_order": 0.54, "charge": -0.64, "hydrogen_bonds_accepted": 0, "angle_from_the_leaving_atom": 84}, {"atoms": "Si6–F8", "group": "F", "length_ang": 1.692, "bond_order": 0.51, "charge": -0.62, "hydrogen_bonds_accepted": 1, "angle_from_the_leaving_atom": 83}, {"atoms": "Si6–F9", "group": "F", "length_ang": 1.667, "bond_order": 0.55, "charge": -0.63, "hydrogen_bonds_accepted": 0, "angle_from_the_leaving_atom": 80}, {"atoms": "Si6–F10", "group": "F", "length_ang": 1.648, "bond_order": 0.56, "charge": -0.62, "hydrogen_bonds_accepted": 0, "angle_from_the_leaving_atom": 177}, {"atoms": "Si6–O13", "group": "OH", "length_ang": 1.729, "bond_order": 0.59, "charge": -0.88, "hydrogen_bonds_accepted": 1, "angle_from_the_leaving_atom": 84}], "other_changing_bonds": [{"atoms": "O5–H17", "length_ang": 1.184, "bond_order": 0.44}, {"atoms": "O11–H17", "length_ang": 1.23, "bond_order": 0.39}, {"atoms": "O12–H14", "length_ang": 1.618, "bond_order": 0.15}]}, {"point": "the products' complex", "molecules": "SiHOF₄⁻ + H₃PO₄ + 2 H₂O", "free_energy_at_25_C_kJ_per_mol": {"ωB97M-V": -83.3, "PBE0-D3(BJ)": -83.9, "r²SCAN-D4": -90.3, "LC-ωPBE-D3(BJ)": -79.5, "ωB97M-V in C-PCM": -85.9}, "energy_without_thermal_terms_by_ωB97M-V_kJ_per_mol": -162.4, "centre": "Si6", "centre's_charge": 2.06, "centre's_neighbours": [{"atoms": "Si6–O5", "group": "OH(P), which leaves", "length_ang": 4.385, "bond_order": 0, "charge": -0.9, "hydrogen_bonds_accepted": 0}, {"atoms": "Si6–F7", "group": "F", "length_ang": 1.645, "bond_order": 0.57, "charge": -0.58, "hydrogen_bonds_accepted": 1}, {"atoms": "Si6–F8", "group": "F", "length_ang": 1.699, "bond_order": 0.5, "charge": -0.61, "hydrogen_bonds_accepted": 1}, {"atoms": "Si6–F9", "group": "F", "length_ang": 1.629, "bond_order": 0.61, "charge": -0.6, "hydrogen_bonds_accepted": 0}, {"atoms": "Si6–F10", "group": "F", "length_ang": 1.682, "bond_order": 0.54, "charge": -0.64, "hydrogen_bonds_accepted": 0}, {"atoms": "Si6–O13", "group": "OH", "length_ang": 1.667, "bond_order": 0.69, "charge": -0.86, "hydrogen_bonds_accepted": 1}]}], "barrier": {"at_25_C_kJ_per_mol": {"ωB97M-V": 37.2, "PBE0-D3(BJ)": 32.6, "r²SCAN-D4": 30.0, "LC-ωPBE-D3(BJ)": 36.8, "ωB97M-V in C-PCM": 37.5}, "range_over_the_methods_kJ_per_mol": 7.5, "that_range_as_percent_of_ωB97M-V's_barrier": 20, "by_ωB97M-V_it_runs": "from intermediate 4, a side well that is reached more easily than that top, to saddle 3", "its_parts_by_ωB97M-V_kJ_per_mol": {"energy_in_a_vacuum": 52.6, "the_continuum": -3.1, "zero_point_energy": -12.0, "thermal_enthalpy": -1.2, "minus_T_times_entropy": 0.8}, "the_same_rise_by_the_structures'_B3LYP-D4_kJ_per_mol": 34.8}, "rates": [{"celsius": 25, "barrier_by_ωB97M-V_kJ_per_mol": 37.2, "log10_of_the_rate_per_second_with_1_mol_per_L_of_etchant": {"ωB97M-V": 6.3, "PBE0-D3(BJ)": 7.1, "r²SCAN-D4": 7.5, "LC-ωPBE-D3(BJ)": 6.3, "ωB97M-V in C-PCM": 6.2}}, {"celsius": 80, "barrier_by_ωB97M-V_kJ_per_mol": 37.7, "log10_of_the_rate_per_second_with_1_mol_per_L_of_etchant": {"ωB97M-V": 7.3, "PBE0-D3(BJ)": 8.0, "r²SCAN-D4": 8.4, "LC-ωPBE-D3(BJ)": 7.3, "ωB97M-V in C-PCM": 7.2}}], "other_minima": [{"point": "intermediate 4", "what": "an adduct", "molecules": "SiH₄PO₅F₄⁻ + 2 H₂O", "free_energy_at_25_C_kJ_per_mol": {"ωB97M-V": -93.8, "PBE0-D3(BJ)": -86.6, "r²SCAN-D4": -97.9, "LC-ωPBE-D3(BJ)": -88.8, "ωB97M-V in C-PCM": -99.0}, "energy_without_thermal_terms_by_ωB97M-V_kJ_per_mol": -184.7, "centre": "Si6", "centre's_charge": 1.98, "centre's_neighbours": [{"atoms": "Si6–O5", "group": "O(P), which leaves", "length_ang": 1.766, "bond_order": 0.51, "charge": -0.99, "hydrogen_bonds_accepted": 0}, {"atoms": "Si6–F7", "group": "F", "length_ang": 1.676, "bond_order": 0.53, "charge": -0.64, "hydrogen_bonds_accepted": 0, "angle_from_the_leaving_atom": 89}, {"atoms": "Si6–F8", "group": "F", "length_ang": 1.715, "bond_order": 0.48, "charge": -0.61, "hydrogen_bonds_accepted": 1, "angle_from_the_leaving_atom": 90}, {"atoms": "Si6–F9", "group": "F", "length_ang": 1.676, "bond_order": 0.53, "charge": -0.64, "hydrogen_bonds_accepted": 0, "angle_from_the_leaving_atom": 174}, {"atoms": "Si6–F10", "group": "F", "length_ang": 1.694, "bond_order": 0.51, "charge": -0.6, "hydrogen_bonds_accepted": 1, "angle_from_the_leaving_atom": 93}, {"atoms": "Si6–O13", "group": "OH₂", "length_ang": 1.885, "bond_order": 0.41, "charge": -0.7, "hydrogen_bonds_accepted": 0, "angle_from_the_leaving_atom": 87}]}, {"point": "intermediate 5", "what": "an adduct", "molecules": "SiH₂PO₄F₄⁻ + 3 H₂O", "free_energy_at_25_C_kJ_per_mol": {"ωB97M-V": -83.3, "PBE0-D3(BJ)": -82.6, "r²SCAN-D4": -88.9, "LC-ωPBE-D3(BJ)": -79.1, "ωB97M-V in C-PCM": -87.2}, "energy_without_thermal_terms_by_ωB97M-V_kJ_per_mol": -165.7, "centre": "Si6", "centre's_charge": 2.06, "centre's_neighbours": [{"atoms": "Si6–O5", "group": "O(P), which leaves", "length_ang": 1.674, "bond_order": 0.63, "charge": -0.99, "hydrogen_bonds_accepted": 0}, {"atoms": "Si6–F7", "group": "F", "length_ang": 1.629, "bond_order": 0.61, "charge": -0.6, "hydrogen_bonds_accepted": 0, "angle_from_the_leaving_atom": 119}, {"atoms": "Si6–F8", "group": "F", "length_ang": 1.703, "bond_order": 0.5, "charge": -0.61, "hydrogen_bonds_accepted": 1, "angle_from_the_leaving_atom": 89}, {"atoms": "Si6–F9", "group": "F", "length_ang": 1.631, "bond_order": 0.6, "charge": -0.6, "hydrogen_bonds_accepted": 0, "angle_from_the_leaving_atom": 120}, {"atoms": "Si6–F10", "group": "F", "length_ang": 1.676, "bond_order": 0.54, "charge": -0.64, "hydrogen_bonds_accepted": 0, "angle_from_the_leaving_atom": 93}]}, {"point": "intermediate 6", "what": "an adduct", "molecules": "SiH₆PO₆F₃ + F⁻ + H₂O", "free_energy_at_25_C_kJ_per_mol": {"ωB97M-V": -53.7, "PBE0-D3(BJ)": -50.5, "r²SCAN-D4": -62.5, "LC-ωPBE-D3(BJ)": -54.3, "ωB97M-V in C-PCM": -56.3}, "energy_without_thermal_terms_by_ωB97M-V_kJ_per_mol": -146.0, "centre": "Si6", "centre's_charge": 1.97, "centre's_neighbours": [{"atoms": "Si6–O5", "group": "O(P), which leaves", "length_ang": 1.74, "bond_order": 0.53, "charge": -0.99, "hydrogen_bonds_accepted": 0}, {"atoms": "Si6–F7", "group": "F", "length_ang": 1.664, "bond_order": 0.55, "charge": -0.63, "hydrogen_bonds_accepted": 0, "angle_from_the_leaving_atom": 93}, {"atoms": "Si6–F8", "group": "F", "length_ang": 1.672, "bond_order": 0.54, "charge": -0.63, "hydrogen_bonds_accepted": 0, "angle_from_the_leaving_atom": 171}, {"atoms": "Si6–F9", "group": "F", "length_ang": 1.694, "bond_order": 0.51, "charge": -0.6, "hydrogen_bonds_accepted": 1, "angle_from_the_leaving_atom": 93}, {"atoms": "Si6–O11", "group": "OH₂", "length_ang": 1.857, "bond_order": 0.43, "charge": -0.7, "hydrogen_bonds_accepted": 0, "angle_from_the_leaving_atom": 86}, {"atoms": "Si6–O13", "group": "OH₂", "length_ang": 1.867, "bond_order": 0.42, "charge": -0.71, "hydrogen_bonds_accepted": 0, "angle_from_the_leaving_atom": 88}]}], "ways_into_side_wells": [{"from": "intermediate 3", "to": "intermediate 4", "point": "saddle 4", "what": "Between the two ends of its descents, H16 moves from O1 to O11 and H20 moves from O11 to O13.", "unstable_mode_per_cm": "507i", "that_mode_mostly_changes": ["O11–H16", "O1–H16"], "free_energy_at_25_C_kJ_per_mol": {"ωB97M-V": -75.0, "PBE0-D3(BJ)": -71.6, "r²SCAN-D4": -86.0, "LC-ωPBE-D3(BJ)": -72.7, "ωB97M-V in C-PCM": -84.9}, "energy_without_thermal_terms_by_ωB97M-V_kJ_per_mol": -153.5, "note": "By ωB97M-V, with the thermal terms, it lies under a neighbouring minimum, and so is no barrier from that side.", "centre": "Si6", "centre's_charge": 1.96, "centre's_neighbours": [{"atoms": "Si6–O5", "group": "O(P), which leaves", "length_ang": 1.823, "bond_order": 0.45, "charge": -0.97, "hydrogen_bonds_accepted": 0}, {"atoms": "Si6–F7", "group": "F", "length_ang": 1.688, "bond_order": 0.51, "charge": -0.65, "hydrogen_bonds_accepted": 0, "angle_from_the_leaving_atom": 88}, {"atoms": "Si6–F8", "group": "F", "length_ang": 1.752, "bond_order": 0.45, "charge": -0.61, "hydrogen_bonds_accepted": 1, "angle_from_the_leaving_atom": 90}, {"atoms": "Si6–F9", "group": "F", "length_ang": 1.687, "bond_order": 0.52, "charge": -0.65, "hydrogen_bonds_accepted": 0, "angle_from_the_leaving_atom": 179}, {"atoms": "Si6–F10", "group": "F", "length_ang": 1.725, "bond_order": 0.49, "charge": -0.62, "hydrogen_bonds_accepted": 1, "angle_from_the_leaving_atom": 88}, {"atoms": "Si6–O13", "group": "OH", "length_ang": 1.752, "bond_order": 0.57, "charge": -0.89, "hydrogen_bonds_accepted": 1, "angle_from_the_leaving_atom": 88}], "other_changing_bonds": [{"atoms": "O1–H16", "length_ang": 1.151, "bond_order": 0.48}, {"atoms": "O11–H16", "length_ang": 1.284, "bond_order": 0.35}, {"atoms": "O11–H20", "length_ang": 1.024, "bond_order": 0.67}, {"atoms": "O13–H20", "length_ang": 1.566, "bond_order": 0.17}]}, {"from": "intermediate 4", "to": "intermediate 5", "point": "saddle 5", "what": "Between the two ends of its descents, Si6–O13 breaks.", "unstable_mode_per_cm": "80i", "that_mode_mostly_changes": ["Si6–O13"], "free_energy_at_25_C_kJ_per_mol": {"ωB97M-V": -66.3, "PBE0-D3(BJ)": -59.5, "r²SCAN-D4": -68.1, "LC-ωPBE-D3(BJ)": -58.9, "ωB97M-V in C-PCM": -68.3}, "energy_without_thermal_terms_by_ωB97M-V_kJ_per_mol": -147.4, "centre": "Si6", "centre's_charge": 2.04, "centre's_neighbours": [{"atoms": "Si6–O5", "group": "O(P), which leaves", "length_ang": 1.706, "bond_order": 0.6, "charge": -0.98, "hydrogen_bonds_accepted": 0}, {"atoms": "Si6–F7", "group": "F", "length_ang": 1.646, "bond_order": 0.59, "charge": -0.6, "hydrogen_bonds_accepted": 0, "angle_from_the_leaving_atom": 146}, {"atoms": "Si6–F8", "group": "F", "length_ang": 1.667, "bond_order": 0.55, "charge": -0.63, "hydrogen_bonds_accepted": 0, "angle_from_the_leaving_atom": 87}, {"atoms": "Si6–F9", "group": "F", "length_ang": 1.636, "bond_order": 0.58, "charge": -0.59, "hydrogen_bonds_accepted": 1, "angle_from_the_leaving_atom": 106}, {"atoms": "Si6–F10", "group": "F", "length_ang": 1.671, "bond_order": 0.54, "charge": -0.63, "hydrogen_bonds_accepted": 0, "angle_from_the_leaving_atom": 90}, {"atoms": "Si6–O13", "group": "OH₂", "length_ang": 3.119, "bond_order": 0.05, "charge": -0.82, "hydrogen_bonds_accepted": 0, "angle_from_the_leaving_atom": 72}]}, {"from": "intermediate 1", "to": "intermediate 6", "point": "saddle 6", "what": "Between the two ends of its descents, Si6–O11 forms and H19 moves from F10 to O4.", "unstable_mode_per_cm": "69i", "that_mode_mostly_changes": ["Si6–O11"], "free_energy_at_25_C_kJ_per_mol": {"ωB97M-V": -28.4, "PBE0-D3(BJ)": -29.1, "r²SCAN-D4": -37.4, "LC-ωPBE-D3(BJ)": -28.0, "ωB97M-V in C-PCM": -33.0}, "energy_without_thermal_terms_by_ωB97M-V_kJ_per_mol": -100.5, "centre": "Si6", "centre's_charge": 2.03, "centre's_neighbours": [{"atoms": "Si6–O5", "group": "O(P), which leaves", "length_ang": 1.653, "bond_order": 0.66, "charge": -0.99, "hydrogen_bonds_accepted": 0}, {"atoms": "Si6–F7", "group": "F", "length_ang": 1.632, "bond_order": 0.59, "charge": -0.6, "hydrogen_bonds_accepted": 0, "angle_from_the_leaving_atom": 111}, {"atoms": "Si6–F8", "group": "F", "length_ang": 1.63, "bond_order": 0.6, "charge": -0.6, "hydrogen_bonds_accepted": 0, "angle_from_the_leaving_atom": 111}, {"atoms": "Si6–F9", "group": "F", "length_ang": 1.655, "bond_order": 0.57, "charge": -0.62, "hydrogen_bonds_accepted": 0, "angle_from_the_leaving_atom": 96}, {"atoms": "Si6–O11", "group": "OH₂", "length_ang": 3.221, "bond_order": 0.04, "charge": -0.8, "hydrogen_bonds_accepted": 0, "angle_from_the_leaving_atom": 177}, {"atoms": "Si6–O13", "group": "OH₂", "length_ang": 1.84, "bond_order": 0.45, "charge": -0.72, "hydrogen_bonds_accepted": 0, "angle_from_the_leaving_atom": 97}], "other_changing_bonds": [{"atoms": "O4–H19", "length_ang": 1.286, "bond_order": 0.35}, {"atoms": "F10–H19", "length_ang": 1.077, "bond_order": 0.47}]}, {"from": "intermediate 2", "to": "intermediate 6", "point": "saddle 7", "what": "Between the two ends of its descents, Si6–O13 forms and H16 moves from O12 to O11.", "unstable_mode_per_cm": "55i", "that_mode_mostly_changes": ["Si6–O13"], "free_energy_at_25_C_kJ_per_mol": {"ωB97M-V": -27.0, "PBE0-D3(BJ)": -25.1, "r²SCAN-D4": -37.9, "LC-ωPBE-D3(BJ)": -24.7, "ωB97M-V in C-PCM": -29.3}, "energy_without_thermal_terms_by_ωB97M-V_kJ_per_mol": -113.3, "centre": "Si6", "centre's_charge": 2.0, "centre's_neighbours": [{"atoms": "Si6–O5", "group": "O(P), which leaves", "length_ang": 1.732, "bond_order": 0.56, "charge": -0.98, "hydrogen_bonds_accepted": 0}, {"atoms": "Si6–F7", "group": "F", "length_ang": 1.634, "bond_order": 0.58, "charge": -0.61, "hydrogen_bonds_accepted": 0, "angle_from_the_leaving_atom": 100}, {"atoms": "Si6–F8", "group": "F", "length_ang": 1.675, "bond_order": 0.55, "charge": -0.63, "hydrogen_bonds_accepted": 0, "angle_from_the_leaving_atom": 161}, {"atoms": "Si6–F9", "group": "F", "length_ang": 1.661, "bond_order": 0.56, "charge": -0.62, "hydrogen_bonds_accepted": 0, "angle_from_the_leaving_atom": 90}, {"atoms": "Si6–O11", "group": "OH", "length_ang": 1.716, "bond_order": 0.61, "charge": -0.85, "hydrogen_bonds_accepted": 1, "angle_from_the_leaving_atom": 87}, {"atoms": "Si6–O13", "group": "OH₂", "length_ang": 2.703, "bond_order": 0.09, "charge": -0.74, "hydrogen_bonds_accepted": 1, "angle_from_the_leaving_atom": 77}], "other_changing_bonds": [{"atoms": "O11–H16", "length_ang": 1.459, "bond_order": 0.21}, {"atoms": "O12–H16", "length_ang": 1.046, "bond_order": 0.61}]}], "net_reaction": {"about": "That bond's reaction with the neutral reagent, between separate molecules in the continuum with no explicit water, each at 1 mol/L but for water, which is pure. Against eight measured equilibria, ωB97M-V's net reactions are 28 kJ/mol (109%) too favourable for the four in which HF replaces a borate's OH, and 6 (47%) off on average for the rest. Against the NBS tables (Wagman et al., J. Phys. Chem. Ref. Data 11, Suppl. 2, 1982), ωB97M-V in SMD hydrates a lone HF 14 kJ/mol (43%) too weakly, and a water 4 kJ/mol (16%) too strongly, which by itself makes the side with HF too high.", "smiles": "F + O=P(O)(O)O[Si](F)(F)F >> F[Si](F)(F)F + O=P(O)(O)O", "free_energy_at_25_C_kJ_per_mol": {"ωB97M-V": -36.2, "PBE0-D3(BJ)": -34.7, "r²SCAN-D4": -39.6, "LC-ωPBE-D3(BJ)": -32.5, "CCSD(T)": -36.9, "ωB97M-V in C-PCM": -34.5}, "energy_without_thermal_terms_by_ωB97M-V_kJ_per_mol": -29.7}, "other_saddles_or_held_points": {"about": "These are the structures' own B3LYP-D4 energies, with no thermal terms, above the reactants' complex. None is on the paths above.", "list": [{"between": ["intermediate 4", "an adduct"], "is_a_saddle": true, "energy_kJ_per_mol": -16.4, "changing_bonds_ang": ["O–H 1.21", "O–H 1.22"]}, {"between": ["the products' complex", "an adduct"], "is_a_saddle": true, "energy_kJ_per_mol": -15.6, "changing_bonds_ang": ["O–H 1.21", "O–Si 2.07", "O–H 1.20"]}, {"between": ["the products' complex", "intermediate 4"], "is_a_saddle": true, "energy_kJ_per_mol": -3.8, "changing_bonds_ang": ["O–H 1.47", "O–Si 2.99", "O–H 1.05"]}, {"between": ["intermediate 4", "intermediate 1"], "is_a_saddle": true, "energy_kJ_per_mol": 1.5, "changing_bonds_ang": ["O–H 1.36", "Si–F 2.87", "F–H 1.03"]}, {"between": ["the reactants' complex", "intermediate 5"], "is_a_saddle": true, "energy_kJ_per_mol": 4.2, "changing_bonds_ang": ["O–H 1.54", "Si–F 2.69", "O–H 1.02"]}, {"between": ["the reactants' complex", "intermediate 2"], "is_a_saddle": true, "energy_kJ_per_mol": 21.4, "changing_bonds_ang": ["Si–O 2.24", "F–H 1.07", "O–H 1.30"]}]}, "starts_in_the_search": 8503, "series": ["SiF₃ bound to a glass's dopant through O, in which what changes is the group that leaves", "SiF₃–OPO(OH)₂ with each etchant"], "structures_ang": {"the separate cluster": ["O -1.404 -1.510 0.203", "P -0.027 -1.081 0.462", "O 0.473 -1.067 1.950", "O 1.030 -1.966 -0.276", "O 0.243 0.414 -0.043", "Si -0.396 1.572 -0.949", "F -1.647 2.230 -0.248", "F 0.688 2.693 -1.175", "F -0.856 1.026 -2.356", "H -0.075 -0.574 2.588", "H 1.971 -1.737 -0.157"], "the reactants' complex": ["O -0.117 -2.240 0.529", "P 1.022 -1.304 0.312", "O 2.338 -1.639 0.956", "O 1.292 -0.981 -1.206", "O 0.535 0.137 0.915", "Si 0.750 1.707 0.832", "F 0.723 2.289 -0.639", "F -0.335 2.465 1.696", "F 2.160 2.121 1.433", "F 4.445 -0.479 0.592", "O -2.547 -1.180 1.080", "O -2.099 1.025 -0.459", "O -0.804 -0.187 -2.490", "H 3.568 -0.944 0.728", "H 0.474 -0.690 -1.745", "H -2.576 -0.993 2.031", "H -1.664 -1.603 0.928", "H -2.943 1.444 -0.682", "H -2.332 0.268 0.138", "H -1.322 0.304 -1.795", "H -0.567 0.479 -3.154"], "held point 1": ["O 1.669 -1.164 -1.437", "P 1.175 0.044 -0.726", "O 2.383 0.786 -0.036", "O 0.298 1.005 -1.492", "O 0.298 -0.468 0.551", "Si -0.958 -0.185 1.479", "F -1.681 -1.534 1.875", "F -0.502 0.486 2.842", "F -2.027 0.791 0.843", "F -0.291 3.218 -0.764", "O -0.038 -3.292 -1.388", "O 1.581 2.930 1.238", "O -2.289 -1.666 -1.239", "H 2.122 1.618 0.482", "H -0.047 2.273 -1.081", "H 0.634 -2.567 -1.391", "H 0.125 -3.780 -0.566", "H 1.169 2.699 2.086", "H 0.838 3.193 0.654", "H -1.522 -2.286 -1.262", "H -2.938 -2.105 -0.671"], "intermediate 1": ["O 2.400 0.736 0.390", "P 1.708 -0.534 0.989", "O 0.748 -0.104 2.153", "O 2.700 -1.526 1.449", "O 0.765 -1.019 -0.185", "Si -0.504 -2.057 -0.445", "F -0.307 -3.198 -1.581", "F -1.919 -1.749 0.285", "F -0.075 -3.122 0.759", "F -1.452 1.282 -1.082", "O -1.111 -0.965 -1.782", "O 0.965 2.337 -1.018", "O -1.262 1.378 1.551", "H -0.048 0.496 1.907", "H -2.068 1.015 1.947", "H -0.584 -0.964 -2.598", "H 0.038 1.986 -1.074", "H 1.810 1.384 -0.145", "H 0.885 3.209 -0.600", "H -1.283 0.078 -1.490", "H -1.406 1.340 0.570"], "saddle 1": ["O 1.517 -0.142 2.138", "P 1.740 0.685 0.924", "O 2.873 1.742 1.271", "O 2.141 -0.063 -0.366", "O 0.458 1.525 0.553", "Si -0.646 1.655 -0.720", "F -2.037 0.791 -0.772", "F -0.279 2.743 -1.880", "F -1.458 2.847 0.140", "F -1.078 -2.936 0.507", "O -1.017 -1.975 -2.046", "O -0.900 -1.277 2.237", "O 0.158 0.389 -1.644", "H 3.164 2.296 0.526", "H -0.349 -0.456 -1.807", "H -1.930 -1.915 -2.368", "H -1.536 -0.558 2.088", "H 0.002 -0.848 2.225", "H -1.001 -2.211 1.236", "H -1.090 -2.354 -1.143", "H 1.269 0.061 -1.096"], "intermediate 2": ["O 0.246 -1.821 -1.545", "P 1.040 -1.853 -0.183", "O 0.004 -2.155 0.962", "O 2.119 -2.862 -0.187", "O 1.558 -0.392 0.002", "Si 1.471 0.996 0.944", "F 2.864 1.827 1.131", "F 1.166 1.904 -0.472", "F 1.801 0.136 2.361", "F -2.394 -1.311 0.764", "O -0.557 0.628 -2.143", "O -2.138 0.906 0.029", "O 0.006 1.531 1.547", "H -0.936 -1.803 0.862", "H -1.405 1.257 0.605", "H -0.090 -0.916 -1.828", "H 0.149 1.196 -1.763", "H -2.302 -0.243 0.404", "H -1.727 0.847 -0.873", "H -0.681 0.910 -3.063", "H -0.190 1.219 2.444"], "saddle 2": ["O -1.627 -0.807 1.108", "P -1.318 0.514 0.425", "O -1.471 1.731 1.394", "O -2.318 0.845 -0.722", "O 0.114 0.503 -0.133", "Si 1.513 -0.549 -0.328", "F 1.989 -0.095 1.224", "F 2.673 -1.750 -0.293", "F 2.405 0.578 -1.125", "F 0.350 -2.066 0.942", "O -1.598 -0.518 -2.769", "O 0.700 -1.304 -1.621", "O 0.637 1.668 2.922", "H 1.147 -2.092 -1.960", "H -2.109 0.324 -1.589", "H -1.395 0.044 -3.532", "H -0.699 1.785 2.057", "H 1.108 2.515 2.974", "H -0.715 -0.835 -2.429", "H -0.598 -1.578 1.074", "H 1.212 1.087 2.381"], "intermediate 3": ["O 1.838 -0.979 -1.531", "P 1.237 0.233 -0.789", "O 2.450 1.078 -0.319", "O 0.386 1.092 -1.794", "O 0.369 -0.186 0.374", "Si -1.371 -0.094 0.944", "F -0.901 -0.931 2.333", "F -1.764 0.882 -0.461", "F -2.969 0.030 1.467", "F -0.959 1.387 1.728", "O 0.066 -2.763 -1.554", "O 1.483 2.619 1.492", "O -1.664 -1.558 0.042", "H 2.159 1.770 0.390", "H -0.558 1.158 -1.471", "H 1.149 -1.780 -1.589", "H 0.362 -3.578 -1.119", "H 0.586 2.233 1.624", "H 1.330 3.533 1.205", "H -0.628 -2.363 -0.943", "H -2.601 -1.783 -0.028"], "saddle 3": ["O -0.602 1.615 -1.647", "P 0.661 0.915 -0.969", "O 1.547 1.972 -0.423", "O 1.362 0.049 -2.078", "O 0.103 -0.125 0.047", "Si -1.101 -1.972 -0.640", "F -0.283 -2.734 0.606", "F -1.707 -0.889 -1.790", "F -2.173 -1.339 0.468", "F -2.027 -3.257 -1.092", "O -0.249 0.533 2.342", "O 1.198 2.703 2.179", "O 0.243 -2.218 -1.700", "H 0.287 1.388 2.420", "H 0.996 -0.909 -2.061", "H -1.278 0.949 -1.895", "H -0.082 0.178 1.176", "H 1.360 2.551 1.214", "H 0.683 3.523 2.228", "H 0.161 -0.114 2.939", "H 0.902 -2.820 -1.324"], "the products' complex": ["O -2.319 2.538 -2.005", "P -1.492 1.484 -1.380", "O -1.919 1.213 0.114", "O -1.637 0.121 -2.153", "O 0.034 1.869 -1.361", "Si 0.853 -0.474 2.254", "F 1.839 -1.145 1.120", "F -0.422 -1.429 1.663", "F 0.752 -1.244 3.685", "F 2.139 0.449 2.821", "O 1.828 -0.002 -1.464", "O -0.892 -2.050 -0.956", "O -0.048 0.883 1.903", "H -1.184 1.052 0.785", "H 0.710 1.110 -1.379", "H 1.561 -0.671 -2.114", "H 1.891 -0.485 -0.619", "H -1.321 -0.720 -1.672", "H -0.054 -2.374 -1.322", "H -0.699 -1.854 -0.015", "H 0.383 1.730 2.097"], "intermediate 4": ["O 1.954 -0.798 -1.646", "P 1.281 0.316 -0.924", "O 2.363 1.289 -0.328", "O 0.383 1.187 -1.909", "O 0.371 -0.136 0.230", "Si -1.279 -0.099 0.859", "F -0.794 -1.113 2.103", "F -1.764 0.876 -0.466", "F -2.879 -0.205 1.349", "F -0.981 1.287 1.785", "O 0.342 -2.975 -1.201", "O 1.229 2.866 1.415", "O -1.618 -1.602 -0.227", "H 1.976 1.962 0.327", "H -0.542 1.261 -1.570", "H 0.762 -3.554 -0.546", "H 1.014 -2.275 -1.401", "H 0.401 2.366 1.588", "H 0.942 3.713 1.041", "H -0.840 -2.174 -0.564", "H -2.322 -2.193 0.086"], "intermediate 5": ["O -1.385 1.590 -2.771", "P -1.152 0.800 -1.545", "O -1.150 -0.741 -1.849", "O -2.249 1.108 -0.468", "O 0.203 1.090 -0.789", "Si 1.848 0.936 -1.060", "F 2.748 2.273 -1.295", "F 2.099 1.098 0.617", "F 2.561 -0.529 -0.992", "F 1.650 0.763 -2.715", "O -1.983 0.187 1.924", "O -0.331 -2.322 0.017", "O 0.591 -0.689 2.020", "H -0.831 -1.360 -1.100", "H -2.118 0.733 0.475", "H 1.210 -0.031 1.639", "H -2.136 0.892 2.571", "H 0.394 -2.875 -0.316", "H 0.060 -1.797 0.758", "H 1.016 -1.032 2.822", "H -1.044 -0.097 2.057"], "intermediate 6": ["O 1.801 1.906 0.046", "P 2.089 0.449 0.560", "O 1.901 0.513 2.144", "O 3.453 0.027 0.172", "O 0.947 -0.453 0.028", "Si -0.399 -1.428 0.542", "F 0.382 -2.857 0.196", "F -1.835 -2.205 0.902", "F 0.111 -1.453 2.157", "F -0.671 2.256 -0.187", "O -0.970 -1.324 -1.221", "O -0.809 0.903 -2.434", "O -1.307 0.162 0.906", "H 1.294 -0.186 2.475", "H -2.269 0.091 1.013", "H -0.889 -0.428 -1.738", "H 0.810 2.134 -0.026", "H -0.740 1.537 -1.672", "H 0.029 0.983 -2.917", "H -1.853 -1.693 -1.390", "H -1.074 1.066 0.444"], "saddle 4": ["O 1.732 -0.952 -1.618", "P 1.225 0.249 -0.819", "O 2.475 1.036 -0.325", "O 0.398 1.218 -1.748", "O 0.361 -0.171 0.353", "Si -1.370 -0.102 0.920", "F -0.887 -0.909 2.322", "F -1.792 0.830 -0.502", "F -2.972 -0.007 1.441", "F -0.994 1.401 1.678", "O 0.100 -2.748 -1.480", "O 1.496 2.581 1.511", "O -1.640 -1.597 0.048", "H 2.201 1.725 0.382", "H -0.558 1.228 -1.463", "H 1.001 -1.840 -1.583", "H 0.464 -3.513 -1.006", "H 0.589 2.212 1.615", "H 1.367 3.506 1.246", "H -0.622 -2.350 -0.874", "H -2.574 -1.797 -0.098"], "saddle 5": ["O -1.739 -0.400 2.050", "P -0.439 -0.219 1.362", "O 0.110 1.247 1.548", "O 0.644 -1.206 1.931", "O -0.477 -0.527 -0.170", "Si -1.140 0.114 -1.604", "F -2.467 0.191 -2.575", "F -0.755 -1.333 -2.336", "F 0.056 0.972 -2.318", "F -1.762 1.408 -0.748", "O 2.972 -0.685 0.886", "O 2.014 1.672 -0.264", "O -3.426 -1.298 -0.020", "H 0.849 1.501 0.919", "H 3.241 -1.331 0.214", "H -2.927 -1.036 0.784", "H 1.574 -1.070 1.541", "H 1.570 1.587 -1.128", "H 2.766 0.139 0.389", "H -3.182 -2.225 -0.160", "H 2.519 2.500 -0.303"], "saddle 6": ["O 0.411 -0.237 2.660", "P 1.220 0.675 1.802", "O 1.628 1.929 2.699", "O 2.483 0.114 1.167", "O 0.331 1.320 0.656", "Si -0.539 0.986 -0.708", "F -2.045 0.481 -0.331", "F 0.405 1.106 -2.032", "F -1.098 2.526 -0.944", "F 2.433 -1.190 -0.801", "O -2.278 0.176 -3.295", "O -0.852 -2.170 1.257", "O -0.147 -0.810 -0.789", "H 2.220 2.565 2.262", "H -0.497 -1.405 -0.024", "H -1.769 -0.635 -3.442", "H -1.806 -2.167 1.433", "H -0.455 -1.531 1.906", "H 2.485 -0.606 0.102", "H -2.937 -0.078 -2.631", "H 0.807 -1.048 -0.946"], "saddle 7": ["O 1.909 1.643 -0.246", "P 2.007 0.328 0.627", "O 1.393 0.681 2.045", "O 3.416 -0.101 0.745", "O 1.048 -0.686 -0.054", "Si -0.190 -1.849 0.287", "F 0.538 -3.198 -0.277", "F -1.646 -2.504 0.794", "F 0.324 -1.936 1.865", "F -0.551 2.360 -0.471", "O -0.983 -1.287 -1.128", "O -0.838 0.904 -2.325", "O -1.160 0.438 1.354", "H 0.395 0.648 2.033", "H -1.978 0.494 1.869", "H -0.857 -0.033 -1.862", "H 0.971 1.999 -0.336", "H -0.717 1.624 -1.507", "H -0.042 0.941 -2.883", "H -1.870 -1.657 -1.245", "H -1.169 1.190 0.718"]}, "run_times": ["search by a learned potential (OrbMol-v2) plus a model of solvation, 4 runs (10 to 21 atoms): 78 to 1,440 s each on 16 vCPUs (AMD EPYC, Intel Xeon).", "convergence of saddles, with the descents to their ends, by B3LYP-D4 in C-PCM water, in PySCF, 16 runs (21 atoms): 394 to 1,115 s each on 8 vCPUs (AMD EPYC, Intel Xeon).", "relaxation of the lowest candidates by B3LYP-D4 in C-PCM water, in PySCF, 10 runs (21 atoms): 63 to 390 s each on 8 vCPUs (AMD EPYC, Intel Xeon).", "vibrations by B3LYP-D4 in C-PCM water, in PySCF, 17 runs (11 to 21 atoms): 85 to 862 s each on 16 vCPUs (AMD EPYC, Intel Xeon).", "def2-TZVPD single points in PySCF, in four functionals in SMD water, and in ωB97M-V also in C-PCM and a vacuum, 25 runs (2 to 21 atoms): 11 to 956 s each on 4 vCPUs (AMD EPYC, Intel Xeon).", "relaxation of the lowest candidates by B3LYP-D4 in C-PCM water, in PySCF, 5 runs (2 to 11 atoms): 12 to 437 s each on 4 vCPUs (AMD EPYC, Intel Xeon).", "vibrations by B3LYP-D4 in C-PCM water, in PySCF, 4 runs (2 to 10 atoms): 7 to 79 s each on 4 vCPUs (AMD EPYC, Intel Xeon).", "search by a learned potential (OrbMol-v2) plus a model of solvation, 3 runs (2 to 8 atoms): 11 to 161 s each on 4 vCPUs (AMD EPYC, Intel Xeon)."]}